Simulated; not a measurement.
{"formula": "Ca7NbSi4O17F", "space_group": "Pc", "property": "point defect", "of": {"defect": "Al on Si's site", "site": ["Si", "2a", 0.0321, 0.4321, 0.4495]}, "method": {"name": "r²SCAN supercell at one k-point, searched from several starting structures in PBEsol, corrected for its size, and set against HSE06's band edges", "program": "VASP 6.6.1, with our DFT code for the band edges and the permittivity, and pydefect 0.10.1 for the correction", "known_error": "Twenty-four acceptors' levels were 0.26 eV from measured ones on average, and mostly too deep; formation energies were 0.5 eV off for Schottky and Frenkel pairs, nearly all in halides, and a like calculation of neutral oxygen vacancies was 0.8 eV off."}, "notes": ["Only the nearest neighbours are listed, so longer bonds may be left out. In such a compound of Nb, HSE06's gap may be too wide as well as too narrow, and the levels' depths err with it. The edges' error also passes into the formation energies of charged states, and of those with a shallow or localised carrier.", "The remaining notes are on the crystal's structure and ground state.", "In a wide-gap oxide of Ti, V, Nb, Ta, Mo or W, the gap in r²SCAN is typically 0 to 15% below the measured edge of absorption, by our tests."], "caution": "Some of these results are doubtful; see the notes after them.", "values": {"host_band_gap_eV": 5.59, "stable_charges": [0, -1], "transition_levels": [{"charges": "0/-1", "above_valence_band_eV": 1.1, "below_conduction_band_eV": 4.49}], "formation_energy_with_fermi_level_at_valence_band_top_eV": {"0": 1.86, "-1": 2.97}, "formation_energy_with_fermi_level_in_mid_gap_eV": 0.17, "growth_for_these_energies": {"favours_the_defect": "most", "chemical_potentials_from_elements_at_0_K_eV": {"Al": -6.72, "Si": -7.51}, "in_equilibrium_with": ["O₂ gas at 1000 K and 1 bar", "solid Ca₄Si₂O₇F₂ from the Materials Project", "solid Ca₂SiO₄ from the Materials Project", "solid Ca₂AlNbO₆ from Alexandria", "solid Ca₃Al₂Si₃O₁₂ from the Materials Project"]}, "unpaired_electrons": {"0": 1, "-1": 0}, "capture_of_a_carrier": {"charge_before": 0, "captures": "electron", "zero_phonon_line_eV": 4.49, "relaxation_energy_eV": 1.3, "mean_phonon_energy_meV": 60, "huang_rhys_factor": 21.7, "classical_barrier_to_nonradiative_capture_eV": 1.95, "emission_peak_if_radiative_eV": 3.19, "emission_width_at_300_K_eV": 0.73}}, "structure": {"cell": {"a": 7.382, "b": 10.436, "c": 10.824, "beta": 109.7}, "sites": [["Ca", "2a", 0, 0.1197, 0], ["Ca", "2a", 0.1358, 0.3345, 0.7345], ["Ca", "2a", 0.2054, 0.1479, 0.3773], ["Ca", "2a", 0.3299, 0.3643, 0.152], ["Ca", "2a", 0.5132, 0.1294, 0.9783], ["Ca", "2a", 0.647, 0.3466, 0.7478], ["Ca", "2a", 0.7135, 0.1677, 0.3908], ["Nb", "2a", 0.8258, 0.3603, 0.1271], ["Si", "2a", 0.0321, 0.4321, 0.4495], ["Si", "2a", 0.3347, 0.0535, 0.6924], ["Si", "2a", 0.4492, 0.4458, 0.4323], ["Si", "2a", 0.8959, 0.0581, 0.7018], ["O", "2a", 0.0158, 0.2805, 0.4687], ["O", "2a", 0.0565, 0.2629, 0.1862], ["O", "2a", 0.1131, 0.0306, 0.6942], ["O", "2a", 0.2602, 0.4733, 0.4776], ["O", "2a", 0.3155, 0.002, 0.5481], ["O", "2a", 0.3912, 0.2021, 0.727], ["O", "2a", 0.4181, 0.4694, 0.8011], ["O", "2a", 0.4561, 0.0348, 0.3138], ["O", "2a", 0.4541, 0.2974, 0.3941], ["O", "2a", 0.6244, 0.4877, 0.5627], ["O", "2a", 0.6418, 0.271, 0.1788], ["O", "2a", 0.7518, 0.2797, 0.9635], ["O", "2a", 0.7622, 0.0058, 0.5608], ["O", "2a", 0.8745, 0.2091, 0.7253], ["O", "2a", 0.9067, 0.4871, 0.3052], ["O", "2a", 0.9031, 0.0236, 0.3302], ["O", "2a", 1.0053, 0.4953, 0.0756], ["F", "2a", 0.233, 0.2528, 0.9564]], "relaxed_in": "r²SCAN", "starting_structure": "a measured one from the Crystallography Open Database"}, "ground_state": {"method": "r²SCAN", "program": "our DFT code", "energy_above_hull_meV_per_atom": 0, "magnetic_order": "none"}, "notes_on_the_results": {"notes": ["Charges from +1 to −1 were calculated, in a supercell of 120 atoms whose images lie 10.9 Å apart. There, at one mean-value k-point, away from Γ, VASP relaxed eleven defect structures with PBEsol, and then, with r²SCAN, the best at each charge that the defect held. A relaxation stops, often at its first step in the second functional, once it is predicted to gain under 4 meV more in the first or 8 meV in the second, and that gain is counted. One that runs out of steps may have up to 50 meV left. The size correction (after Kumagai and Oba) uses a static permittivity of 9.5 to 13.3 by axis. Of three sites it is on the one that is lowest at a charge of −1, by 0.57 and 0.61 eV in PBEsol. Its other charges were started only there, and on another site its levels may differ. Of the four sites that Si has, only three were calculated.", "Aligned by the mean electrostatic potential, HSE06's valence-band top lies 0.78 eV below r²SCAN's, and its conduction-band bottom 0.45 eV above r²SCAN's, whose gap is 4.36 eV with the supercell's settings. Unless it is said below, a deep level stays put while those edges move, so its depth changes by that edge's shift.", "At a charge of −1, it has 4 O at 1.72 to 1.77 Å, where Si had 4 O at 1.60 to 1.66 Å. At a charge of 0, with one unpaired electron and 62% of the atoms' spin on one O, it has 4 O at 1.72 to 1.77 Å, where Si had 4 O at 1.60 to 1.66 Å.", "At a charge of 0 the defect can capture an electron from the conduction-band bottom, which frees 4.49 eV. The atoms then move, by 3.4 amu^½ Å in mass-weighted distance, and give 1.30 eV to phonons, so the emission peaks at 3.19 eV. Of that relaxation, 0.42 eV is the correction for the cell's size, mostly for the ions' polarisation beyond it. The motion and its forces are only those within the cell. By the forces that set off that motion, the phonons' mean energy is 60 meV, and so the Huang–Rhys factor is 22. That makes the band 0.66 eV wide at half its height in the cold, and 0.73 eV at 300 K. The two states' parabolas cross 2.0 eV up, which is the classical barrier to capture without light. Any error in HSE06's gap passes into these energies. Stiff modes rule the phonons' mean energy, so the Huang–Rhys factor is a lower bound. The electron is taken from its band's edge, though by this method it first traps itself in this crystal, by 1.17 eV, which would lower the zero-phonon line by as much. In our tests in GaN, this method's emission peaks were 0.15 to 0.9 eV too low.", "With the Fermi level at the valence-band top, the formation energy is 3.04 eV at a charge of +1. By these runs that charge is never stable, and in a larger cell the defect may not keep it.", "F₂ and O₂ are taken as no richer than at 1000 K and 1 bar, and all else is at 0 K. With the Fermi level less than 2.62 eV below the conduction-band bottom its energy is below zero, so it would form until it had pushed the Fermi level back."]}, "run_times": {"this_property": ["Our DFT code, r²SCAN single point (60 atoms, 20 k-points): 20 s on 16 vCPUs (AMD EPYC).", "Our DFT code, HSE06 single point with band energies (60 atoms, 6 k-points, bands at 3 k-points): 11 min on 16 vCPUs (AMD EPYC).", "Our DFT code, r²SCAN single point with band energies (60 atoms, 36 k-points, bands at 4 k-points): 36 s on 16 vCPUs (AMD EPYC).", "Our DFT code, r²SCAN DFPT Γ-point phonons, permittivity and Born charges with their ground state (60 atoms, 20 k-points, further k-points of its own for the field's response): 9.6 min on 16 vCPUs (AMD EPYC).", "pydefect, finite-size charge corrections, 13 runs: 2 to 3 s each on 4 vCPUs, summing to 29 s.", "Its runs, timed or not, include those on the perfect crystal, and any on an element, but not those behind its hull of competing phases."]}}